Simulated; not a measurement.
{"formula": "Au2(SeO3)2(SeO4)", "space_group": "Cmc2_1", "property": "surface energy and band edges", "of": {"face": "(0 0 1)", "terminations": ["2 O, with 2 Se at 0.47 Å beneath it as cut", "O, with 2 O at 1.10 Å beneath it as cut"]}, "method": {"name": "r²SCAN+rVV10 on a slab", "program": "dft"}, "notes": ["The cut breaks no bond between nearest neighbours.", "The slab's two sides differ, so its energy and stress are their means, and any pair of numbers is in the order of the terminations.", "The slab is bare and stoichiometric. A learned potential (PET-OMat) chose its cut.", "The values leave out spin–orbit coupling.", "The remaining notes are on the crystal's structure and ground state.", "In our tests on compounds of Rh, Ir, Pd, Pt or Au with oxygen or a halogen, the gap in r²SCAN+rVV10 was typically 30 to 50% narrower than HSE06's, which may itself be too wide."], "caution": "Some of these results are doubtful; see the notes after them.", "structure": {"cell": {"a": 16.738, "b": 6.293, "c": 8.269}, "sites": [["Au", "8b", 0.1597, 0.0324, 0], ["Se", "4a", 0, 0.1351, 0.6558], ["Se", "8b", 0.1605, 0.4587, 0.3785], ["O", "4a", 0, 0.2349, 0.476], ["O", "4a", 0, 0.2897, 0.8111], ["O", "8b", 0.0793, 0.0362, 0.1783], ["O", "8b", 0.1533, 0.3461, 0.0219], ["O", "8b", 0.1698, 0.2776, 0.535], ["O", "8b", 0.2402, 0.0287, 0.8212]], "relaxed_in": "r²SCAN+rVV10", "starting_structure": "a measured one from the Crystallography Open Database", "slab": {"atoms": 90, "thickness_A": 24.8, "surface_cell": {"a": 6.29, "b": 8.94, "gamma": 110.6}}}, "values": {"mean_surface_energy_J_per_m2": null, "ionisation_energy_eV": null, "electron_affinity_eV": null}, "ground_state": {"method": "r²SCAN+rVV10", "program": "dft", "energy_above_hull_meV_per_atom": 8, "magnetic_order": "none"}, "notes_on_the_results": {"notes": ["As cut, the slab seems to have an electric field inside, from a polar cut or from charge that passes between its sides, and it wasn't relaxed. Another termination of this face needn't have one. Such a field tilts a slab's levels, and makes its energy depend on its thickness. So its figures are unreliable, and none is given as a value."], "on_the_method": {"known_error": "None applies, since it gives no value."}}, "run_times": {"this_property": ["The learned potential PET-OMat, first guess at the structure, which DFT may not use (30 atoms): 10 s on 4 vCPUs (Intel Xeon).", "The learned potential PET-OMat, screening and relaxations of candidate slabs, 4 runs: from 4.2 min (at most 128 atoms, 1 face) to 8.6 min (at most 128 atoms, 12 faces) on 16 vCPUs, summing to 27 min.", "r²SCAN+rVV10 single point, 9 runs: from 12 s (30 atoms, 48 k-points) to 7.5 min (180 atoms, 28 k-points, cell with vacuum) on 16 vCPUs (AMD EPYC), summing to 20 min.", "r²SCAN+rVV10 single point (30 atoms, 648 k-points): 69 s on 16 vCPUs (AMD EPYC).", "r²SCAN+rVV10 single point (30 atoms, 36 k-points): 53 s on 4 vCPUs (Intel Xeon Platinum 8259CL).", "r²SCAN+rVV10 relaxation in a fixed cell, 4 runs (cell with vacuum): from 46 s (60 atoms, 6 k-points, 8 steps) to 8.6 min (180 atoms, 15 k-points, 7 steps) on 16 vCPUs (AMD EPYC), summing to 14 min.", "r²SCAN+rVV10 single point with band energies, 2 runs: 13 s (30 atoms, 48 k-points, bands at 1 k-point) and 14 min (180 atoms, 28 k-points, bands at 14 k-points, cell with vacuum) on 16 vCPUs (AMD EPYC).", "r²SCAN+rVV10 single point with band energies (30 atoms, 36 k-points, bands at 1 k-point): 33 s on 4 vCPUs (AMD EPYC).", "HSE06 single point (30 atoms, 48 k-points): 59 s on 32 vCPUs (AMD EPYC).", "HSE06 single point (120 atoms, 6 k-points, cell with vacuum): 16 min on 16 vCPUs (AMD EPYC).", "Together these used 25 vCPU-hours.", "These runs were for 3 cuts of its faces together."]}}